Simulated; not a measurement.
{"material": "amorphous Si₆₀C₄₀ at 2.417 g/cm³", "family": "covalent amorphous films", "design": {"base": "Si", "second": "C", "second_percent": 40, "third": null, "third_percent": 0, "fourth": null, "fourth_percent": 0, "packing": 96}, "nominal_atomic_percent": {"C": 40.0, "Si": 60.0}, "method": "One cell of this glass, which learned potentials quenched from the melt and DFT then relaxed. One cell's values scatter about the glass's. Springs hindered gas molecules from forming while it was hot, and where there is Si they also hinder any O from bonding to C or H. The density is an input. So fast a quench leaves far more dangling bonds than a real film has, and the composition may really crystallise or unmix. VASP then calculated the cells in r²SCAN+rVV10 at one k-point, without spin. A cell counts as relaxed if no force is over 0.15 eV/Å. A learned potential proposes how the ions follow a strain or a field, and directions in which it slides are pinned. That can leave one cell's modulus a fifth too high. The moduli are Voigt's averages, an upper bound. Neighbours are counted within 0.4 Å of the sum of their covalent radii but not across four-membered rings, and their means are over the atoms other than hydrogen. The mean bond length averages each kind of bond's median, and leaves out bonds to hydrogen. The formation energy is from the elements' crystals and molecules, whose runs had their own cutoff and k-meshes, with no correction. The electrons' responses are plain r²SCAN's. The spectrum is of independent electrons on a finer mesh, with the empty bands raised by HSE06's shift. The index is at 633 nm, from ε∞ in a finite field, with that spectrum's dispersion. A defect's absorption can pull a cell's index below √ε∞.", "check_against_measurements": {"summary": "Against measurements on deposited films, at their measured densities, this method's mean error, and its root-mean-square error in a change, were: Young's modulus 15% high and 31% (9 cases, and 4 with no value); index 31% high and 76% (10 cases, and 7 with no value); dielectric constant κ 4% low and 23% (13 cases, and 1 with no value). Over amorphous materials of all sorts, they were 1% high and 2% for 50 bond lengths, and 1% high and 13% for 53 coordination numbers. The index did no better than predicting no change. No formation energy or thermal conductivity was compared.", "properties": {"Young's modulus": {"bar": "missed, with an error in a change of 31%, against a bar of 22% and 143% for predicting no change", "least_change_taken_as_resolved": "37%"}, "dielectric constant κ": {"bar": "missed, with an error in a change of 23%, against a bar of 15% and 40% for predicting no change", "least_change_taken_as_resolved": "27%"}, "mean bond length": {"bar": "missed, with an error in a change of 2.7% among films, against a bar of 2% and 22% for predicting no change", "least_change_taken_as_resolved": "4%"}, "mean coordination number": {"bar": "missed, with an error in a change of 13% (15% among films), against a bar of 10% and 69% for predicting no change", "least_change_taken_as_resolved": "17%"}}, "failed": {"refractive index": "an error in a change of 76%, against a bar of 3.5% and 18% for predicting no change"}}, "atoms_in_the_cell": {"C": 40, "Si": 60}, "density_g_per_cm3": 2.417, "youngs_modulus_gpa": 152.185, "mean_coordination": 3.8, "mean_bond_length_angstrom": 2.016, "formation_energy_ev_per_atom": 0.308, "pressure_gpa": -7.467, "refractive_index": 3.344, "bulk_modulus_gpa": 78.264, "shear_modulus_gpa": 64.709, "electronic_dielectric_constant": 10.828, "hse06_gap_between_levels_at_gamma_ev": 0.732, "failures": [], "structure_from_the_learned_potential": {"cubic_cell_side_angstrom": 11.416, "positions_angstrom": {"C": [[10.58, 10.72, 8.555], [8.214, 0.195, 2.66], [7.128, 4.773, 5.249], [11.375, 9.707, 11.358], [1.981, 4.576, 4.321], [11.216, 4.56, 2.111], [7.663, 9.373, 0.324], [6.858, 6.48, 2.387], [1.584, 7.455, 0.124], [10.435, 2.152, 3.794], [4.855, 4.355, 3.444], [8.705, 8.734, 3.352], [4.59, 1.873, 1.738], [1.993, 0.514, 0.38], [3.638, 7.897, 2.559], [6.108, 7.799, 4.958], [9.358, 8.17, 9.444], [1.581, 2.548, 1.967], [3.02, 11.072, 3.168], [3.132, 8.395, 5.717], [7.501, 6.289, 10.616], [9.772, 7.013, 0.894], [5.661, 9.736, 2.656], [7.762, 3.341, 2.75], [4.969, 7.474, 0.08], [4.951, 11.061, 10.634], [5.322, 1.431, 3.12], [7.341, 1.64, 0.083], [8.477, 8.97, 6.639], [8.541, 10.567, 11.073], [10.412, 1.336, 0.832], [4.313, 5.565, 6.258], [6.332, 9.158, 9.073], [5.947, 4.318, 0.522], [9.342, 3.945, 11.182], [6.615, 6.758, 7.762], [3.061, 5.014, 1.182], [11.271, 10.793, 2.915], [7.445, 1.571, 5.529], [5.269, 10.756, 5.478]], "Si": [[1.69, 4.346, 2.417], [8.725, 6.991, 2.534], [11.154, 2.587, 2.152], [1.554, 2.378, 11.404], [9.366, 1.03, 6.143], [8.692, 0.601, 0.902], [4.912, 9.02, 5.928], [10.56, 6.702, 8.954], [9.984, 9.831, 10.096], [2.818, 1.148, 1.954], [0.87, 6.101, 4.764], [10.524, 5.257, 0.544], [6.65, 5.48, 9.131], [9.206, 3.606, 3.951], [0.876, 9.901, 8.228], [1.55, 9.09, 10.491], [9.596, 10.331, 6.982], [4.617, 2.73, 4.337], [3.343, 6.968, 0.928], [4.849, 11.127, 3.765], [4.549, 3.893, 1.685], [11.34, 8.129, 1.021], [9.819, 0.362, 3.645], [6.455, 3.173, 5.855], [1.343, 10.987, 4.148], [6.675, 4.813, 3.442], [9.832, 1.143, 8.693], [8.543, 7.701, 11.062], [7.835, 8.552, 5.03], [5.452, 1.372, 0.028], [10.348, 5.533, 3.533], [7.172, 1.606, 3.451], [3.241, 6.984, 7.08], [1.498, 9.32, 5.996], [5.893, 9.07, 10.931], [2.75, 4.36, 10.814], [7.486, 9.863, 2.241], [2.754, 7.458, 4.122], [6.177, 6.166, 6.04], [5.108, 3.789, 10.291], [0.274, 1.603, 5.192], [7.653, 3.374, 0.746], [0.733, 7.085, 7.015], [10.585, 2.442, 10.723], [6.255, 6.176, 0.552], [0.235, 11.267, 0.988], [3.672, 5.39, 4.477], [7.821, 8.234, 8.223], [3.819, 9.687, 1.987], [10.696, 9.02, 3.188], [2.344, 2.991, 5.247], [6.025, 11.004, 8.971], [7.854, 0.588, 9.947], [5.228, 8.06, 8.028], [6.296, 0.303, 6.502], [0.877, 5.981, 10.542], [4.237, 3.771, 6.89], [8.8, 5.063, 9.763], [5.571, 7.853, 3.11], [3.212, 10.585, 11.243]]}}, "structure_relaxed_by_dft": {"cubic_cell_side_angstrom": 11.416, "positions_angstrom": {"C": [[10.571, 10.65, 8.511], [8.217, 0.205, 2.652], [7.206, 4.737, 5.196], [11.382, 9.721, 11.378], [1.992, 4.602, 4.327], [11.219, 4.583, 2.143], [7.672, 9.372, 0.33], [6.852, 6.48, 2.375], [1.58, 7.465, 0.166], [10.408, 2.219, 3.878], [4.849, 4.347, 3.432], [8.71, 8.738, 3.368], [4.595, 1.88, 1.713], [1.974, 0.548, 0.359], [3.643, 7.907, 2.562], [6.097, 7.803, 4.939], [9.361, 8.147, 9.461], [1.576, 2.559, 1.989], [3.044, 11.088, 3.109], [3.093, 8.364, 5.713], [7.516, 6.265, 10.606], [9.766, 7.009, 0.911], [5.665, 9.738, 2.633], [7.749, 3.352, 2.719], [4.966, 7.484, 0.059], [4.953, 11.07, 10.606], [5.322, 1.431, 3.1], [7.353, 1.648, 0.058], [8.459, 8.904, 6.646], [8.553, 10.558, 11.078], [10.402, 1.36, 0.872], [4.361, 5.548, 6.245], [6.327, 9.147, 9.074], [5.936, 4.332, 0.503], [9.356, 3.935, 11.19], [6.621, 6.736, 7.757], [3.057, 5.027, 1.185], [11.304, 10.839, 2.941], [7.4, 1.53, 5.487], [5.191, 10.742, 5.469]], "Si": [[1.693, 4.366, 2.415], [8.722, 7.009, 2.546], [11.144, 2.621, 2.211], [1.514, 2.402, 0.001], [9.29, 0.91, 6.037], [8.692, 0.61, 0.904], [4.893, 8.985, 5.924], [10.531, 6.653, 8.992], [9.995, 9.818, 10.107], [2.827, 1.163, 1.923], [0.86, 6.144, 4.783], [10.522, 5.259, 0.564], [6.647, 5.468, 9.134], [9.122, 3.681, 4.005], [0.806, 9.605, 8.128], [1.549, 9.078, 10.533], [9.494, 10.299, 7.024], [4.609, 2.714, 4.328], [3.351, 6.979, 0.931], [4.853, 11.115, 3.732], [4.545, 3.894, 1.668], [11.318, 8.154, 1.103], [9.812, 0.396, 3.673], [6.487, 3.167, 5.895], [1.398, 11.105, 4.11], [6.66, 4.802, 3.391], [9.863, 1.136, 8.678], [8.545, 7.686, 11.076], [7.82, 8.556, 5.014], [5.466, 1.378, 0.006], [10.345, 5.543, 3.558], [7.17, 1.605, 3.412], [3.231, 6.977, 7.102], [1.589, 9.494, 5.892], [5.898, 9.076, 10.937], [2.727, 4.364, 10.818], [7.508, 9.867, 2.237], [2.75, 7.453, 4.11], [6.229, 6.163, 6.024], [5.102, 3.796, 10.269], [0.321, 1.634, 5.242], [7.663, 3.38, 0.728], [0.702, 7.046, 7.149], [10.574, 2.429, 10.739], [6.255, 6.183, 0.538], [0.219, 11.291, 1.016], [3.695, 5.396, 4.461], [7.813, 8.194, 8.258], [3.832, 9.694, 1.947], [10.78, 9.026, 3.347], [2.333, 2.974, 5.176], [6.044, 11.002, 8.966], [7.887, 0.568, 9.942], [5.214, 8.03, 8.041], [6.278, 0.245, 6.474], [0.868, 5.996, 10.569], [4.326, 3.735, 6.832], [8.784, 5.042, 9.781], [5.578, 7.859, 3.097], [3.196, 10.62, 11.202]]}}, "run_times": ["melt and quenches on learned NEPs in LAMMPS, and an anneal on PET-MAD-S 1.6, 6 runs (100 atoms): 2,668 to 4,917 s each on 4 vCPUs (AMD EPYC, Intel Xeon).", "r²SCAN+rVV10 relaxation in VASP, 6 runs (100 atoms): 297 to 563 s each on 16 vCPUs (AMD EPYC, Intel Xeon).", "r²SCAN response to a field in VASP, with no result, 2 runs: 41 to 59 s each on 16 vCPUs (AMD EPYC, Intel Xeon).", "r²SCAN+rVV10 elastic constants in VASP, 6 runs (100 atoms): 615 to 1,050 s each on 16 vCPUs (AMD EPYC, Intel Xeon).", "HSE06 levels in VASP, 4 runs (100 atoms): 82 to 108 s each on 16 vCPUs (AMD EPYC, Intel Xeon).", "r²SCAN optical spectrum in VASP, 4 runs (100 atoms): 332 to 511 s each on 16 vCPUs (AMD EPYC, Intel Xeon).", "r²SCAN response to a field in VASP, 2 runs (100 atoms): 1,082 to 4,761 s each on 16 vCPUs (AMD EPYC).", "r²SCAN+rVV10 force constants in VASP, with no result: 464 s on 16 vCPUs (AMD EPYC).", "r²SCAN+rVV10 force constants in VASP (100 atoms): 578 s on 16 vCPUs (AMD EPYC)."]}